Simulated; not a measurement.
{"formula": "Ba3GeSe4", "space_group": "Pm", "property": "electric field gradients and quadrupole couplings", "method": {"name": "r²SCAN+rVV10", "program": "dft", "known_error": "In our tests on 74 crystals, 83 quadrupole couplings of various elements lay typically 10% from the measured ones, and within 25% four times in five, though small ones can be far off."}, "notes": ["The gradients are for atoms at rest. Vzz is the tensor's principal value of largest size. A coupling is the size of eQVzz/h, for the isotope's tabulated quadrupole moment Q (Stone, IAEA, INDC(NDS)-0833, 2021). A site's number counts its element's sites in the structure's order.", "The remaining notes are on the crystal's structure and ground state.", "The gap in r²SCAN+rVV10 is typically 20 to 30% too narrow, by our tests."], "caution": "Some of these results are doubtful; see the notes after them.", "values": {"sites": {"Ba1": {"Vzz_1e21_V_per_m2": -5.51, "asymmetry": 0.02, "Vzz_axis": "at 12° to its shortest bond (to Se)", "isotope": "137Ba", "quadrupole_coupling_size_MHz": 31.5, "highest_NQR_line_MHz": 15.7}, "Ba2": {"Vzz_1e21_V_per_m2": 11.3, "asymmetry": 0.45, "Vzz_axis": "towards a neighbouring Se", "isotope": "137Ba", "quadrupole_coupling_size_MHz": 64.2, "highest_NQR_line_MHz": 33.2}, "Ba3": {"Vzz_1e21_V_per_m2": 5.29, "asymmetry": 0.09, "Vzz_axis": "towards a neighbouring Se", "isotope": "137Ba", "quadrupole_coupling_size_MHz": 30.2, "highest_NQR_line_MHz": 15.1}, "Ge": {"Vzz_1e21_V_per_m2": 4.22, "asymmetry": 0.89, "isotope": "73Ge", "quadrupole_coupling_size_MHz": 20.0, "highest_NQR_line_MHz": 3.11}, "Se1": {"Vzz_1e21_V_per_m2": 2.58, "asymmetry": 0.04}, "Se2": {"Vzz_1e21_V_per_m2": 27.4, "asymmetry": 0.89}, "Se3": {"Vzz_1e21_V_per_m2": 19.7, "asymmetry": 0.24}, "Se4": {"Vzz_1e21_V_per_m2": 2.47, "asymmetry": 0.92}}}, "structure": {"cell": {"a": 4.621, "b": 4.576, "c": 12.586, "beta": 95.28}, "sites": [["Ba", "1a", 0, 0, 0], ["Ba", "1a", 0.1408, 0, 0.546], ["Ba", "1b", 0.5699, 0.5, 0.2705], ["Ge", "1b", 0.4637, 0.5, 0.7827], ["Se", "1a", 0.0655, 0, 0.2566], ["Se", "1a", 0.7411, 0, 0.7574], ["Se", "1b", 0.5001, 0.5, 0.9887], ["Se", "1b", 0.6296, 0.5, 0.5172]], "relaxed_in": "r²SCAN+rVV10", "starting_structure": "a calculated one from the Open Quantum Materials Database"}, "ground_state": {"method": "r²SCAN+rVV10", "program": "dft", "energy_above_hull_meV_per_atom": 123, "magnetic_order": "none"}, "notes_on_the_results": {"notes": ["Where the asymmetry is near 1, Vzz's sign and axis say little."]}, "run_times": {"this_property": ["r²SCAN+rVV10 single point with electric field gradients (8 atoms, 168 k-points): 35 s on 4 vCPUs (AMD EPYC)."]}}